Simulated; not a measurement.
{"formula": "Sc4Si3", "space_group": "I-43d", "property": "orbital make-up of the electronic states", "method": {"name": "r²SCAN, with Löwdin's projections of the states", "program": "our DFT code", "known_error": "In our tests on 61 crystals, our DFT code and VASP agreed within 0.05 eV on a centre and 1 point on a share nine times in ten, but another choice of orbitals often changes a share by 10 to 60% of itself, and typically moves a centre by 0.1 eV, or by 0.3 for an early metal's d and 0.7 for a metal's p."}, "notes": ["Our DFT code projects the states on free atoms' orbitals, made orthogonal by Löwdin's method, and our own script averages over energy, so counts and shares are approximate.", "A shell's centre is the mean energy of the middle 80% of its filled states, over all its element's atoms, and its marks are the means around their 10% and 90% points. Its count includes its share of the bonds, so a formally empty shell has one too.", "Energies are from the Fermi level, and states are counted down to −17 eV. A shell may have gaps between its marks, so its centre is a mean and needn't be a level. Weight in a distant band can pull a mark far out, and the centre too.", "Densities of states are of both spins, and are converged to about 5%, except beside narrow peaks and in dips. Those at the Fermi level are averaged over about 0.1 eV, so beside a steep edge they take in its tail.", "The rest of the states lies in shells that aren't named, such as most elements' outer s, or in no orbital, as between the atoms. Most metals' empty p shells aren't projected on, so their neighbours' counts and shares take in part of that weight.", "The d shell of Sc is wide enough to take in part of the neighbours' states, so its weight in the filled states and at the Fermi level can be too high."], "caution": "Some of these results are doubtful; see the notes after them.", "structure": {"cell": {"a": 8.189}, "sites": [["Sc", "16c", 0.0691, 0.0691, 0.0691], ["Si", "12a", 0.375, 0, 0.25]], "relaxed_in": "r²SCAN", "starting_structure": "a calculated one from the Open Quantum Materials Database"}, "values": {"filled_shells": {"Sc 3d": {"electrons_per_atom": 1.8, "centre_eV": -2.03, "lower_mark_eV": -5.8, "upper_mark_eV": -0.7}, "Si 3p": {"electrons_per_atom": 3.4, "centre_eV": -2.3, "lower_mark_eV": -3.9, "upper_mark_eV": -1.0}}, "states_at_the_fermi_level_per_eV_per_atom": 0.13, "mean_states_per_eV_per_atom_in_ranges_from_the_fermi_level": {"−1.5 to 0 eV": 0.57, "−0.3 to 0 eV": 0.067, "0 to 0.3 eV": 0.9, "0 to 1.5 eV": 0.69}, "shares_at_the_fermi_level_percent": {"Sc 3d": 87, "Si 3p": 4, "the rest": 8}, "states_at_the_fermi_level_per_eV_per_atom_of_its_element": {"Sc 3d": 0.2, "Si 3p": 0.013}}, "ground_state": {"method": "r²SCAN", "program": "our DFT code", "energy_above_hull_meV_per_atom": 63, "magnetic_order": "none"}, "notes_on_the_results": {"notes": ["Averaged over about 0.1 eV, the curve that gives the ranges' means has 0.263 at its own Fermi level, so the figures at the Fermi level depend much on how the states are smeared and sampled.", "Within 1.5 eV of the Fermi level the density of states, per eV and atom and averaged over about 0.1 eV, is highest (1.31) at −1.20 eV. It stays above half of that from −1.73 to −1.02 eV, which reaches beyond those 1.5 eV. Within 1.5 eV of the Fermi level it is lowest (0.061) at −0.15 eV."]}, "run_times": {"this_property": ["Our DFT code, r²SCAN single point with density of states (14 atoms, 6×6×6 k-mesh, 12×12×12 k-mesh for the density of states): 30 s on 16 vCPUs (AMD EPYC)."]}}